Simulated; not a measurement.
{"formula": "TiRu", "space_group": "Pm-3m", "property": "plasma frequency and Fermi velocity", "method": {"name": "r²SCAN", "program": "The DFT code and BoltzTraP2 26.3.1", "known_error": "In our tests on 28 metals, its plasma frequencies missed the measured ones by 13% in the median and were mostly too high, most of all in the magnets Fe and FeSn, at 1.7 and 2.6 times the measured."}, "notes": ["BoltzTraP2 interpolated the bands from 240 irreducible k-points. The sums over the Fermi surface are at 300 K, without spin–orbit coupling. The plasma frequency is Drude's, unscreened. All electrons are taken to have one mean free path λ, which isn't calculated. Correlations that make electrons heavier are left out."], "values": {"plasma_frequency_eV": 4.75, "rms_fermi_velocity_1e5_m_per_s": 7.41, "resistivity_times_mean_free_path_1e-16_ohm_m2": 16.4}, "structure": {"cell": {"a": 3.066}, "sites": [["Ti", "1a", 0, 0, 0], ["Ru", "1b", 0.5, 0.5, 0.5]], "relaxed_in": "r²SCAN", "starting_structure": "a measured one from the Crystallography Open Database"}, "ground_state": {"method": "r²SCAN", "program": "dft", "energy_above_hull_meV_per_atom": 0, "magnetic_order": "none"}, "run_times": {"this_property": ["r²SCAN single point with band energies, 3 runs (2 atoms, 1,458 k-points): from 2 s (bands at 110 k-points) to 4 s (bands at 320 k-points) on 4 vCPUs, summing to 8 s.", "BoltzTraP2, band interpolation and Boltzmann transport, 2 runs (2 atoms, 3 bands): 6 s (110 irreducible k-points) and 6 s (240 irreducible k-points) on 4 vCPUs (Intel Xeon).", "Together these used 80 vCPU-seconds."]}}